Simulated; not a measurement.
{"formula": "Al(C4O4)(OH)·3H2O", "space_group": "P-1", "property": "band gap", "method": {"name": "HSE06, without phonons or spin–orbit coupling, but for the values that name the coupling", "program": "dft", "known_error": "In our tests on crystals of molecules or rare-gas atoms, HSE06's gap was 2 to 4.6 eV narrower than our G₀W₀'s and 3.8 narrower than one measured band gap, though 0.3 above one edge of absorption."}, "notes": ["Coordinates of k are in the reciprocal axes of the conventional cell."], "structure": {"cell": {"a": 7.164, "b": 7.255, "c": 8.034, "alpha": 96.39, "beta": 105.43, "gamma": 112.6}, "sites": [["Al", "2i", 0.1923, 0.1885, 0.1034], ["H", "2i", 0.1599, 0.9138, 0.8555], ["H", "2i", 0.2318, 0.4571, 0.3648], ["H", "2i", 0.2793, 0.8298, 0.0849], ["H", "2i", 0.2895, 0.5689, 0.2057], ["H", "2i", 0.4017, 0.644, 0.7438], ["H", "2i", 0.4576, 0.7242, 0.9558], ["H", "2i", 0.4905, 0.1121, 0.7775], ["C", "2i", 0.0712, 0.2532, 0.7547], ["C", "2i", 0.0792, 0.3287, 0.5951], ["C", "2i", 0.1212, 0.9307, 0.3482], ["C", "2i", 0.1223, 0.8546, 0.5101], ["O", "2i", 0.1104, 0.9267, 0.9572], ["O", "2i", 0.195, 0.3216, 0.9139], ["O", "2i", 0.2122, 0.4794, 0.5637], ["O", "2i", 0.2344, 0.0972, 0.3183], ["O", "2i", 0.2369, 0.9222, 0.6689], ["O", "2i", 0.2372, 0.4364, 0.2424], ["O", "2i", 0.3799, 0.773, 0.136], ["O", "2i", 0.4851, 0.2613, 0.1435]], "relaxed_in": "r²SCAN+rVV10", "starting_structure": "a calculated one from the Materials Cloud three-dimensional crystals database, as copied in the data set Massive Atomic Diversity"}, "values": {"band_gap_eV": 4.45, "gap_type": "indirect, but nearly direct", "valence_top_at": "Γ", "conduction_bottom_at": "zone-boundary point k = (0.5, 0, −0.5)", "least_direct_gap_eV": 4.47, "least_direct_gap_at": "zone-boundary point k = (0.5, 0, −0.5)", "band_gap_with_spin_orbit_eV": 4.45}, "ground_state": {"method": "r²SCAN+rVV10", "program": "dft", "energy_above_hull_meV_per_atom": 132, "band_gap_eV": 3.44, "magnetic_order": "none"}, "notes_on_the_results": {"notes": ["Spin–orbit coupling doesn't change the gap in r²SCAN on this structure, and so is taken not to change HSE06's."]}, "run_times": {"this_property": ["HSE06 single point with band energies (40 atoms, 18 k-points, bands at 10 k-points): 23 s on 16 vCPUs (AMD EPYC).", "r²SCAN single point, 2 runs (40 atoms): 6 s (36 k-points) and 19 s (120 k-points) on 16 vCPUs (AMD EPYC).", "r²SCAN single point with band energies, 3 runs (40 atoms, 36 k-points): from 12 s (bands at 144 k-points) to 16 s (bands at 76 k-points) on 16 vCPUs, summing to 43 s.", "r²SCAN+SOC single point with band energies (40 atoms, 36 k-points, with a search for the band edges over many further k-points): 26 s on 16 vCPUs (AMD EPYC).", "Together these used 31 vCPU-minutes.", "Of these, the runs added for a study of the band edges with spin–orbit coupling (methods run: r²SCAN, r²SCAN+SOC) used 25 vCPU-minutes.", "A calculation may also rest on runs that weren't added for it."]}}